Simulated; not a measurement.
{"formula": "Sr2RuO4", "space_group": "I4/mmm", "property": "relaxed structure and ground state", "method": {"name": "revPBE+D3", "program": "dft", "in_general": "The crystal is relaxed with density functional theory in a plane-wave PAW code, using revPBE+D3, with spin. That is revPBE, a GGA functional, with the D3(BJ) correction for dispersion forces. DFT starts from a learned potential's guess (PET-MAD or PET-OMat) where that lies near the starting structure, and from the starting structure too where the guess goes far. A few collinear magnetic orders are tried wherever a moment survives, and the relaxation keeps the starting symmetry unless such an order lowers it. All this is at 0 K, for perfectly ordered crystals, without zero-point energy, spin–orbit coupling or a Hubbard U."}, "values": {"volume_Å3_per_atom": 13.61, "density_g_per_cm3": 5.93, "formation_energy_eV_per_atom": -2.094, "band_gap_eV": 0.0, "magnetic_order": "none"}, "structure": {"cell": {"a": 3.857, "c": 12.807}, "sites": [["Sr", "4e", 0, 0, 0.352], ["Ru", "2a", 0, 0, 0], ["O", "4c", 0, 0.5, 0], ["O", "4e", 0, 0, 0.1632]], "relaxed_in": "revPBE+D3", "starting_structure": "a measured one from the Crystallography Open Database", "before_relaxation": {"space_group": "I4/mmm", "cell": {"a": 3.871, "c": 12.702}, "sites": [["Sr", "4e", 0, 0, 0.3538], ["Ru", "2a", 0, 0, 0], ["O", "4c", 0, 0.5, 0], ["O", "4e", 0, 0, 0.163]]}}, "measured": ["Measured at an unlisted temperature: a = 3.871 Å and c = 12.702 Å (Miwa et al., Journal of the European Ceramic Society, 2007; COD 1542588). The relaxed volume is 0.1% larger. In the measured cell, the relaxed fractional coordinates put every atom within 0.03 Å of its measured place."], "notes_on_the_results": {"notes": ["Relaxed Sr₂RuO₄: space group I4/mmm, 7 atoms in the primitive cell, 13.61 Å³ per atom, 5.93 g/cm³", "Neighbours: Sr has 9 O (1 at 2.42, 4 at 2.70 and 4 at 2.73 Å). Ru has 6 O (4 at 1.93 and 2 at 2.09 Å) [RuO₆ octahedron]. O1 has 2 Ru at 1.93 Å (180° apart) and 4 Sr at 2.70 Å. O2 has 1 Ru at 2.09 Å and 5 Sr (1 at 2.42 and 4 at 2.73 Å). The shortest Sr–Ru distance is 3.32 Å, Sr–Sr 3.78 Å and Ru–Ru 3.86 Å.", "Formation energy: −2.094 eV per atom, from fcc Sr (space group Fm-3m), hcp Ru (space group P6_3/mmc) and O₂ molecules.", "Magnetism: no moments. Weak ones appear on a coarse mesh of k-points, but not on the finest.", "Band gap (revPBE+D3): none, so it is a metal. The density of states at the Fermi level, averaged over about 0.1 eV, is 0.51 per eV per atom."]}, "run_times": {"this_calculation": ["revPBE+D3 single point, 22 runs: from 2 s (7 atoms, 243 k-points, light settings) to 94 s (14 atoms, 64 k-points, spin-polarised, light settings) on 4 vCPUs (Intel Xeon), summing to 7.8 min.", "revPBE+D3 single point, 2 runs (14 atoms, spin-polarised): 18 s (64 k-points, light settings) and 21 s (486 k-points) on 16 vCPUs (AMD EPYC).", "revPBE+D3 relaxation, 2 runs (7 atoms): 20 s (972 k-points, 5 steps) and 58 s (400 k-points, spin-polarised, 7 steps) on 4 vCPUs.", "revPBE+D3 relaxation (14 atoms, 486 k-points, 5 steps): 12 s on 16 vCPUs (AMD EPYC).", "revPBE+D3 single point with band energies (7 atoms, 512 k-points, bands at 210 k-points): 7 s on 4 vCPUs (AMD EPYC).", "s-dftd3, D3 dispersion energies at several volumes (7 atoms): 1 s on 4 vCPUs (AMD EPYC).", "Together these used 51 vCPU-minutes."]}}